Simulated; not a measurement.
{"fragment": "cyclo[C(C(C)2)CCC(CH3)(O)CHCH]", "formula": "C10H5O", "face": "Ru(10-11)", "about": "Part of a network of reactions for the thermal atomic layer deposition of Ru on itself. The slab was cut from the crystal at rev-vdW-DF2's lattice (a = 2.711, c = 4.276 Å), and is 6.5 Å thick, with its lowest 50% of atoms held. In rev-vdW-DF2 its surface energy is 10% above that of the lowest face that was tried, (0001). In rev-vdW-DF2's tests of this slab with Cl, CO and an adatom, a finer k-mesh than the energies' moved an energy of adsorption by up to 0.02 eV (1.0%), a wider cell (where the site was the same) by 0.008 eV (0.4%), and more held layers by 0.09 eV (4.8%), where the percentages are of those energies' mean size.", "method": "Plane-wave PAW DFT. rev-vdW-DF2 made the structures and vibrations, from starts that learned potentials proposed, and r²SCAN+rVV10, optB88-vdW and RPBE are single points on those structures. optB88-vdW is close kin to rev-vdW-DF2, so their agreement shows little, and RPBE has no dispersion, so it binds large fragments too weakly. A star marks what is adsorbed. Each fragment is alone in its cell on a clean face, where a film that grows is crowded and rough. Energies are electronic, with no zero-point energy unless they say so. The slab is Ru96, with its lowest 48 atoms held, in a cell of 1.59 nm² by 25 Å, with a dipole correction. Its k-mesh is 2×2 shifted for structures and 2×2 shifted for energies, which are extrapolated from a Gaussian smearing of 0.2 eV. Each energy had a search for lower electronic states. rev-vdW-DF2's also tested for a magnet, and the other methods have spin only where it found one. Free molecules and solids were relaxed in rev-vdW-DF2 too, in cells and meshes of their own, and each method has one cutoff for them and the slab. Atoms count as bonded within 1.22 times the sum of their covalent radii plus 0.1 Å, and hollows of different stacking aren't told apart. Wavenumbers are with the slab held still, so by the reduced mass the stretch of a bond to one of its atoms is too low, by up to about half where that atom is much the lighter.", "search": "The learned potential PET-MAD relaxed 112 starts, which were made by docking it at random sites. It then tried 96 changes to the lowest. Another learned potential relaxed 144 more starts. DFT relaxed 2 of the proposed structures.", "known_errors": ["Against 9 binding energies of H, O and small molecules on Ru, Rh and Ir, derived from measurements, the mean absolute error was 0.33 eV (29% of the mean size) in rev-vdW-DF2, 0.49 (43%) in r²SCAN+rVV10, 0.33 (29%) in optB88-vdW and 0.29 (25%) in RPBE. In rev-vdW-DF2, all of them were too strong. RPBE's error is mostly that of NH₃ and two alkanes, which it binds too weakly or not at all. In rev-vdW-DF2, 7 differences between them of over 0.2 eV (0.61 on average) were 25% off, and 100% had the right sign. So rev-vdW-DF2 missed our pass mark (0.2 eV and 25%, with differences under 50% off and 85% right in sign). Trends between faces are barely tested. No measured case had a halogen, a precursor or a large ligand, or was on Mo or a compound.", "A random 75 early fragments were searched again, about three times as hard and from another seed. In rev-vdW-DF2 that found a state over 0.1 eV lower (3% of a mean formation energy) in 6 of them, by at most 0.8 eV. The larger ones among them had had about 50 to 65 starts on PET-MAD, where later ones have 112."], "first_starts_that_became_something_else_on_PET-MAD": {"CH3C(O)CCC(C(C)2)CHCH*": 10, "cyclo[C(CCC)CCC(CH3)(O)CHCH]*": 10, "cyclo[C(CC)CCC(CH3)(O)CHCH]* + C*": 6, "[C][C]([C])[C]1[C][C][C]2([CH3])[O][CH]2[CH]1*": 5, "others": 13}, "formation_energy_eV": {"reaction": "10 CH4(g) + H2O(g) → cyclo[C(C(C)2)CCC(CH3)(O)CHCH]* + 18.5 H2(g)", "rev-vdW-DF2": 10.31, "r²SCAN+rVV10": 11.54, "optB88-vdW": 10.63, "RPBE": 14.27, "range": "3.96 eV, 34% of their mean size (1.23 eV without RPBE)", "signs": "agree"}, "in_rev-vdW-DF2": {"bonded": "C to 4 Ru; C to 1 Ru (×3); C to 3 Ru; C to 2 Ru (×2); O to 2 Ru", "bonds_to_the_slab_Å": {"C1–Ru(s)": [2.1, 2.15, 2.2, 2.34], "C2–Ru(s)": [2.07], "C3–Ru(s)": [1.92, 2.11, 2.15], "C5–Ru(s)": [2.1, 2.1], "C6–Ru(s)": [2.12, 2.17], "O12–Ru(s)": [2.06, 2.13], "C13–Ru(s)": [2.16], "C15–Ru(s)": [2.25]}, "own_bonds_Å": {"C1–C2": 1.53, "C2–C3": 1.48, "C2–C4": 1.47, "C4–C5": 1.47, "C5–C6": 1.42, "C6–C7": 1.53, "C7–C8": 1.53, "C7–O12": 1.46, "C7–C13": 1.54, "C4–C15": 1.46, "C13–C15": 1.44}, "bader_charge_e": -2.2, "bader_charges_e": {"C1": -0.55, "C2": -0.07, "C3": -0.44, "C4": -0.04, "C5": -0.26, "C6": -0.3, "C7": 0.47, "C8": 0.03, "O12": -0.94, "C13": -0.13, "C15": -0.12}, "work_function_eV": {"clean": 5.2, "with_it": 4.81}, "d_band_centre_of_the_bonded_atoms_when_clean_eV": -1.37, "largest_move_of_a_slab_atom_Å": 0.25, "wavenumbers_cm-1": "148 168 203 237 260 270 294 334 344 387 439 469 479 490 500 542 559 572 575 628 649 688 713 732 795 823 846 884 922 928 1029 1052 1073 1085 1153 1160 1210 1278 1317 1344 1358 1422 1432 2941 3012 3021 3023 3025", "poses_and_their_eV_above_it_on_the_structures_mesh": [["C to 4 Ru; C to 1 Ru (×3); C to 3 Ru; C to 2 Ru (×2); O to 2 Ru", 0.0], ["C to 3 Ru (×2); C to 2 Ru (×3); C to 1 Ru (×3); O to 3 Ru", 0.3]], "structure_Å": "C1 0.00 0.00 0.97; C2 1.37 0.17 1.64; C3 2.38 -0.82 1.24; C4 2.04 1.47 1.79; C5 3.48 1.44 1.52; C6 4.28 2.61 1.49; C7 3.77 3.86 2.21; C8 4.29 3.94 3.64; H9 3.94 4.86 4.12; H10 5.39 3.93 3.63; H11 3.94 3.06 4.21; O12 4.26 5.05 1.51; C13 2.23 3.93 2.16; H14 1.84 4.75 2.78; C15 1.41 2.75 2.08; H16 0.44 2.74 2.60; Ru(s) 1.56 0.27 -0.42; Ru(s) -0.17 -1.79 -0.21; Ru(s) -0.49 1.94 0.04; Ru(s) -2.17 -0.13 0.10; Ru(s) 4.11 -0.11 0.25; Ru(s) 2.47 -2.33 0.06; Ru(s) 3.30 2.34 -0.38; Ru(s) 5.87 2.02 0.13; Ru(s) 5.07 4.49 -0.29; Ru(s) 3.06 6.14 0.12; Ru(s) 1.31 4.00 0.21"}, "run_times": ["a search for a fragment's poses with the learned potential PET-MAD (112 atoms): 790 s on 16 vCPUs (Intel Xeon).", "relaxations with a learned potential, and not DFT (112 atoms): 31 s on one shared H100.", "rev-vdW-DF2 relaxation of a slab, 3 runs (96 to 112 atoms): 107 to 655 s each on 16 vCPUs (Intel Xeon).", "rev-vdW-DF2 single point on a slab, with a search for lower electronic states, 3 runs (96 to 112 atoms): 45 to 566 s each on 16 vCPUs (AMD EPYC, Intel Xeon).", "r²SCAN+rVV10 single point on a slab, with a search for lower electronic states, 2 runs (96 to 112 atoms): 292 to 422 s each on 16 vCPUs (AMD EPYC, Intel Xeon).", "optB88-vdW single point on a slab, with a search for lower electronic states, 2 runs (96 to 112 atoms): 58 to 173 s each on 16 vCPUs (AMD EPYC, Intel Xeon).", "RPBE single point on a slab, with a search for lower electronic states, 2 runs (96 to 112 atoms): 39 to 69 s each on 16 vCPUs (AMD EPYC).", "rev-vdW-DF2 force constants of an adsorbate by finite differences in the DFT code, 3 runs (112 atoms): 1,075 to 1,918 s each on 16 vCPUs (AMD EPYC, Intel Xeon)."]}